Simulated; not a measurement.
{"formula": "InTaO4", "space_group": "P2/c", "property": "a calculation that gave no result", "of": {"calculation": "a search for hops in a learned potential", "settings": {"ion": "In", "by": "interstitial"}}, "method": {"name": "a search for hops in a learned potential, for the crystal as relaxed in r²SCAN", "program": "UPET 0.3.1, and the DFT code"}, "notes": ["The remaining notes are on the crystal's structure and ground state.", "In a wide-gap oxide of Ti, V, Nb, Ta, Mo or W, the gap in r²SCAN is typically 0 to 15% below the measured edge of absorption, by our tests."], "structure": {"cell": {"a": 4.843, "b": 5.799, "c": 5.168, "beta": 91.31}, "sites": [["In", "2e", 0, 0.1772, 0.25], ["Ta", "2f", 0.5, 0.6733, 0.25], ["O", "4g", 0.2404, 0.1202, 0.5994], ["O", "4g", 0.2856, 0.3969, 0.0633]], "relaxed_in": "r²SCAN", "starting_structure": "a measured one from the Crystallography Open Database"}, "ground_state": {"method": "r²SCAN", "program": "dft", "energy_above_hull_meV_per_atom": 0, "magnetic_order": "none"}, "notes_on_the_results": {"notes": ["No barrier is given for interstitial In, since the search in the learned potential failed to reach the saddle of a hop that may decide the barrier, and a second search, in PET-OMat, gave no sound path either. So DFT had no sound path to calculate. The search ran in the learned potential PET-MAD, in a supercell of 48 atoms that repeats every 9.1 Å, with the crystal's lattice held. The interstitial and its saddles were then relaxed again in a cell of 288 atoms (15.5 Å), whose energies are given. The potential has no notion of charge. The interstitial can rest in several forms. Form A is at (0.39, 0.12, 0.25), with 6 O at 2.16 to 2.46 Å and 4 Ta at 2.94 to 3.32 Å. Form B, which is 0.36 eV higher, is at (0.00, 0.53, 0.25), with 6 O at 2.18 to 2.34 Å and 2 Ta at 2.87 Å. Energies are counted from the interstitial's lowest form. The interstitial's lowest hops are one from form A to form A, in which 2 atoms move together, by 2.97 and 2.97 Å, with its saddle at 0.14 eV (1.12 in the smaller cell); one from form A to form A, in which 2 atoms move together, by 1.93 and 1.93 Å, at 0.47 eV; one from form A to form A, of 1.05 Å along a, at 1.11 eV in the smaller cell; one from form A to form B, of 3.80 Å in the ab plane, at 1.11 eV in the smaller cell; one from form A to form A, in which 2 atoms move together, by 2.97 and 1.93 Å, at 1.11 eV in the smaller cell. A saddle that is given only for the smaller cell couldn't be followed into the larger. Of 22 candidate hops, 10 were followed to a saddle. As the potential relaxes them, without DFT, the hops that it followed to a saddle cross the crystal along a at 0.47 eV, which fails a check and may be far off. That figure doesn't count as a value. Halfway along, and roughly relaxed by the potential in the smaller cell, one hop whose saddle wasn't reached lies at 1.07 eV. The search broke down there, so that is no result. Its band had its highest image at 1.71 eV when given up, which is no result either. The search was then repeated with PET-OMat as the potential. As the potential relaxes them, without DFT, the hops that it followed to a saddle cross the crystal along a at 1.02 eV, which fails a check and may be far off. That figure doesn't count as a value. Halfway along, and roughly relaxed by the potential in the smaller cell, one hop whose saddle wasn't reached lies at 0.76 eV. The search broke down there, so that is no result. Its band had its highest image at 14.34 eV when given up, which is no result either. Every barrier, place, length and energy here, but the perfect crystal's, comes from structures that the learned potential relaxed and DFT didn't. Fixed settings of the search for hops, unless a run says otherwise: BFGS relaxes the defect's forms to 0.015 eV/Å or for 150 steps, whichever comes first. A band starts with 5 to 9 images between its ends, and has springs of 1 eV/Å² and the improved tangent. FIRE moves it to 0.3 eV/Å or for 25 steps, and then, with its top image climbing and looser limits for the others, to 0.04 eV/Å or for 80 steps. A band that passes a resting place is split there. A top image that hasn't settled is then moved on its own, by BFGS. A hop is given up if its ends relax to other places, if over 0.12 eV/Å is left on its top image, or if an atom jumps over 2.2 Å between images. In a larger cell BFGS relaxes each form and saddle to 0.01 eV/Å or for 110 steps, with a saddle kept from moving along its band. Any band still running 120 minutes into the search is stopped, and so is any relaxation at 180 minutes. Within one search, any second potential only recalculates the energies, with no atom moved, and its figures aren't given here."]}, "run_times": {"this_calculation": ["The learned potential PET-MAD, relaxations and nudged elastic bands for an interstitial's hops (49 atoms, at least 10 paths, minima and saddles relaxed again with 289 atoms): 50 min on 16 vCPUs (AMD EPYC).", "The learned potential PET-OMat, relaxations and nudged elastic bands for an interstitial's hops (49 atoms, at least 16 paths, minima and saddles relaxed again with 289 atoms): 36 min on 16 vCPUs (AMD EPYC).", "Together these used 23 vCPU-hours."]}}